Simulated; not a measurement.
{"material": "amorphous SiO₂/largely crystalline HfO₂ with an oxide layer of 50% Sm and 50% V", "family": "dipole layers between amorphous silica and largely crystalline hafnia", "design": {"dopant": "Sm", "codopant": "V", "share": 50}, "added_cations_1e14_per_cm2": {"Sm": 3.63, "V": 3.63}, "method": "Learned potentials made this structure. NEP89 quenched the two films, and PET-MAD relaxed them, and then, with every mass set to 25 u, melted the middle of the stack at 5000 K, held it at 3200 K for 4.5 ps, cooled it to 1400 K in 9 ps and then to 100 K, and relaxed it. r²SCAN in our DFT code at 500 eV (PAW, Γ point, dipole correction) then relaxed it for up to 12 steps, towards 0.12 eV/Å. Atoms tagged 0 stayed where the potentials put them, and those tagged 2 moved as one body. The undoped stacks' and crystalline oxides' values were calculated beforehand in our DFT code, with the same PAW files. A threshold shift is the vacuum step of a blank, which is the same stack with a layer of HfO₂, less this stack's. The learned potential is poor for open 4f shells, so it melted Y in place of Sm, and only the DFT relaxation tells the two apart. There Sm is trivalent, with its 4f electrons held in the core, so their levels are left out of the gap.", "check_against_measurements": "This method missed its check: for six elements, differences between mean shifts were 0.32 V off, where 0.25 was allowed and predicting no change gives 0.44. That supports a large change's direction, and not its size. The other quantities are unchecked. No measured shift was compared for Sm. No measured shift was compared for V.", "limits": "There is no silicon channel, gate metal or fixed charge, and the layer was put at the interface by hand. The potentials have no explicit long-range electrostatics. PET-MAD's energies favour large dipoles more than r²SCAN's do, so it probably exaggerates differences between layers. The slab's free faces can set its gap. The melt's height is fixed by an assumed volume for each oxide, which the added thickness mostly repeats.", "note": "This is one small glass. Its step scatters from glass to glass by 0.6 to 1.2 V, depending on the layer, so only the mean of many is a prediction. A state's shares are as our DFT code divides it among the atoms, and another division would give other shares.", "caution": "Some of these results are doubtful; see the notes after them.", "zero_of_the_shifts": "The blank only adds HfO₂ to HfO₂, which should shift nothing, yet its vacuum step lies 0.26 ± 0.05 V from that of the stack with no layer, for an unknown cause. So the zero of these shifts is unsure by about that much, and those from the blank were mostly more negative than the measured ones. This layer's mean shift is negative from the blank and positive from the stack with no layer, so the calculation doesn't show which way it moves a threshold.", "threshold_shift_of_all_cells_V": {"mean": -0.241, "standard_error": 0.066, "cells": 127, "mean_from_the_stack_with_no_layer": 0.026}, "r2SCAN": {"vacuum_step_hafnia_less_silica_eV": -1.734, "slab_gap_eV": 2.049, "highest_filled_state_shares": {"O": 0.95, "Si": 0.02, "Hf": 0.0, "V": 0.0, "Sm": 0.03}, "lowest_empty_state_shares": {"O": 0.24, "Si": 0.0, "Hf": 0.03, "V": 0.73, "Sm": 0.01}, "threshold_shift_V": 0.108, "largest_force_left_eV_per_angstrom": 0.093, "dopants": {"Sm": {"effective_coordination_number": 5.13, "oxygen_bond_angstrom": 2.32, "share_of_its_oxygens_on_Si": 0.29, "share_of_its_oxygens_on_Hf": 0.67}, "V": {"effective_coordination_number": 3.96, "oxygen_bond_angstrom": 1.724, "share_of_its_oxygens_on_Si": 0.12, "share_of_its_oxygens_on_Hf": 0.65}}, "Si_O_Si_bridges": 42, "oxygens_on_one_Si": 12, "O_O_bonds": 0}, "structure_from_the_learned_potentials": {"cell_angstrom": [10.5, 10.5, 30.0], "elements": "O Si O O O O O O O O O O O Si Si Si O O Si Si O O O O Si Si O Si Si O Si O Si O O O O Si O Si Si O O O Si O O O O O Si O O O O O O O Si O Si O Si O O Si Si Si Si O O O O Hf O O O Hf O O O Hf O O Hf O O Hf Hf O O Hf O O O O Hf O O O O Hf Hf O Hf O Hf Hf O Hf O O O Hf O O Hf O O Hf O O O Hf Hf O Hf O O O O Hf Hf O O Hf O O O O O Hf O O V V O V Sm O O V O O O Sm O O O Sm O O O O O O O Sm", "tags": "100110001110111100110010000011100110110001111101011010011110000111001100121121222111221122211111122121222221211212221121221121112212211221112221111111111111111111111111", "positions_angstrom": [[8.432, 8.44, 12.681], [8.002, 7.991, 6.228], [7.133, 3.147, 7.599], [7.916, 6.573, 9.624], [1.079, 6.211, 10.642], [8.863, 3.274, 5.691], [6.727, 7.056, 5.841], [1.797, 2.548, 8.678], [9.255, 5.775, 11.723], [5.226, 7.721, 15.699], [2.824, 8.036, 9.808], [3.029, 1.208, 6.764], [7.903, 0.17, 11.607], [3.598, 9.68, 12.427], [10.018, 3.1, 13.106], [5.983, 7.178, 17.058], [7.755, 9.486, 5.566], [6.931, 1.698, 5.342], [5.472, 3.072, 13.535], [2.559, 6.463, 10.054], [6.109, 5.636, 7.974], [7.339, 0.576, 7.702], [10.382, 4.0, 9.934], [2.779, 5.827, 8.58], [5.842, 5.8, 6.387], [6.678, 1.872, 8.469], [9.803, 2.257, 8.147], [6.895, 0.259, 6.144], [4.242, 8.801, 9.632], [0.562, 4.133, 12.392], [0.107, 5.045, 11.141], [10.271, 7.116, 8.359], [10.006, 3.238, 6.828], [10.463, 10.03, 12.122], [6.416, 3.442, 14.81], [5.298, 10.439, 6.146], [5.494, 7.028, 12.524], [7.552, 1.763, 11.544], [10.113, 4.796, 7.274], [2.876, 5.554, 6.98], [8.895, 7.682, 9.018], [7.156, 2.056, 9.995], [8.892, 2.55, 12.041], [4.403, 9.654, 10.994], [9.035, 9.518, 11.586], [0.625, 1.832, 13.341], [8.03, 8.326, 7.813], [5.931, 5.304, 10.544], [1.516, 6.285, 6.395], [2.519, 0.468, 12.257], [0.96, 0.798, 12.044], [4.183, 9.732, 8.312], [4.762, 9.774, 13.581], [0.881, 2.665, 6.179], [4.234, 6.1, 6.256], [9.22, 8.787, 10.159], [3.512, 5.825, 11.177], [2.695, 8.488, 12.998], [4.993, 5.687, 11.819], [3.01, 3.944, 6.786], [10.464, 6.344, 6.935], [6.355, 4.455, 5.572], [4.367, 0.51, 7.35], [8.299, 3.448, 17.062], [0.544, 1.509, 10.631], [6.33, 6.343, 9.395], [2.219, 2.569, 7.098], [7.271, 3.165, 5.986], [0.35, 2.548, 9.4], [5.461, 7.725, 9.468], [9.401, 7.14, 5.929], [5.075, 1.674, 8.252], [9.209, 7.358, 18.993], [9.109, 10.054, 24.23], [2.111, 9.606, 20.036], [3.782, 9.272, 17.412], [5.609, 8.59, 22.836], [9.114, 5.972, 20.491], [2.109, 0.813, 22.65], [2.11, 3.339, 22.838], [7.36, 0.848, 24.606], [7.829, 4.588, 15.53], [2.031, 4.149, 14.985], [6.713, 5.783, 16.74], [7.358, 7.472, 23.126], [3.857, 6.098, 24.598], [5.082, 6.991, 18.48], [3.66, 3.109, 18.617], [2.11, 10.056, 24.231], [3.86, 8.906, 24.658], [9.107, 0.808, 22.647], [5.634, 1.038, 20.286], [7.304, 1.938, 21.085], [0.475, 9.933, 15.173], [3.11, 0.288, 15.565], [7.342, 7.384, 20.912], [7.507, 1.72, 17.601], [3.859, 0.848, 24.601], [2.109, 8.589, 22.839], [0.057, 6.938, 13.822], [5.61, 6.065, 22.645], [2.075, 5.891, 20.45], [3.859, 2.223, 23.131], [9.109, 3.334, 22.842], [5.609, 4.807, 24.227], [7.356, 3.658, 24.656], [3.858, 7.474, 23.128], [2.463, 2.195, 14.998], [7.358, 8.906, 24.653], [0.409, 8.497, 19.299], [3.889, 1.978, 21.006], [0.36, 3.655, 24.656], [0.303, 4.898, 19.943], [5.61, 10.057, 24.23], [9.111, 8.585, 22.838], [0.356, 6.096, 24.606], [9.01, 1.03, 20.504], [3.79, 7.206, 20.954], [9.112, 6.058, 22.645], [2.153, 1.041, 20.48], [2.103, 6.062, 22.648], [3.86, 3.657, 24.656], [1.842, 2.43, 19.091], [7.552, 8.742, 19.39], [0.359, 7.468, 23.132], [2.172, 6.837, 15.975], [3.806, 8.486, 19.316], [7.937, 6.363, 14.304], [0.36, 8.905, 24.658], [7.358, 6.099, 24.598], [5.751, 2.558, 18.838], [2.109, 4.806, 24.229], [7.358, 2.221, 23.132], [0.44, 7.287, 21.046], [3.675, 4.663, 20.0], [0.36, 2.22, 23.13], [5.609, 3.34, 22.836], [9.342, 9.597, 20.186], [5.761, 0.659, 16.739], [0.338, 1.741, 21.049], [5.612, 0.814, 22.649], [9.109, 4.805, 24.23], [0.357, 0.846, 24.602], [2.32, 4.532, 17.656], [10.418, 0.303, 16.418], [9.141, 6.808, 13.147], [0.751, 1.869, 16.379], [4.128, 0.486, 17.03], [5.679, 5.683, 20.379], [7.632, 4.837, 20.108], [10.475, 5.174, 16.58], [1.632, 5.28, 16.232], [7.032, 8.335, 17.549], [4.09, 2.362, 13.935], [2.039, 7.239, 18.956], [3.066, 8.592, 15.115], [5.451, 9.463, 20.045], [8.677, 0.577, 16.387], [5.064, 4.454, 12.827], [6.329, 8.32, 13.865], [6.32, 2.121, 12.506], [9.243, 1.933, 18.779], [3.595, 2.364, 16.729], [0.357, 9.845, 17.824], [9.301, 3.734, 14.359], [7.34, 0.312, 19.166], [3.856, 0.874, 18.832], [0.082, 3.497, 18.091]]}, "structure_after_r2SCAN": {"cell_angstrom": [10.5, 10.5, 30.0], "elements": "O Si O O O O O O O O O O O Si Si Si O O Si Si O O O O Si Si O Si Si O Si O Si O O O O Si O Si Si O O O Si O O O O O Si O O O O O O O Si O Si O Si O O Si Si Si Si O O O O Hf O O O Hf O O O Hf O O Hf O O Hf Hf O O Hf O O O O Hf O O O O Hf Hf O Hf O Hf Hf O Hf O O O Hf O O Hf O O Hf O O O Hf Hf O Hf O O O O Hf Hf O O Hf O O O O O Hf O O V V O V Sm O O V O O O Sm O O O Sm O O O O O O O Sm", "tags": "100110001110111100110010000011100110110001111101011010011110000111001100121121222111221122211111122121222221211212221121221121112212211221112221111111111111111111111111", "positions_angstrom": [[8.422, 8.32, 12.714], [8.002, 7.991, 6.228], [7.133, 3.147, 7.599], [7.91, 6.573, 9.626], [1.057, 6.149, 10.661], [8.863, 3.274, 5.691], [6.727, 7.056, 5.841], [1.797, 2.548, 8.678], [9.227, 5.734, 11.752], [4.857, 7.308, 15.617], [2.778, 8.034, 9.76], [3.029, 1.208, 6.764], [7.819, 0.055, 11.638], [3.504, 9.551, 12.357], [9.922, 2.968, 13.072], [5.628, 6.795, 16.96], [7.755, 9.486, 5.566], [6.931, 1.698, 5.342], [5.32, 2.917, 13.472], [2.523, 6.462, 10.047], [6.109, 5.636, 7.974], [7.339, 0.576, 7.702], [10.362, 3.953, 9.954], [2.779, 5.827, 8.58], [5.842, 5.8, 6.387], [6.678, 1.872, 8.469], [9.803, 2.257, 8.147], [6.895, 0.259, 6.144], [4.215, 8.774, 9.606], [0.459, 4.044, 12.416], [0.073, 4.992, 11.163], [10.271, 7.116, 8.359], [10.006, 3.238, 6.828], [10.404, 9.947, 12.103], [6.29, 3.372, 14.682], [5.298, 10.439, 6.146], [5.494, 6.809, 12.643], [7.463, 1.647, 11.545], [10.113, 4.796, 7.274], [2.876, 5.554, 6.98], [8.895, 7.682, 9.018], [7.126, 1.992, 10.002], [8.81, 2.439, 11.994], [4.366, 9.631, 10.97], [8.966, 9.424, 11.614], [0.532, 1.704, 13.286], [8.03, 8.326, 7.813], [5.929, 5.265, 10.538], [1.516, 6.285, 6.395], [2.441, 0.372, 12.297], [0.893, 0.701, 11.987], [4.183, 9.732, 8.312], [4.568, 9.569, 13.586], [0.881, 2.665, 6.179], [4.234, 6.1, 6.256], [9.192, 8.772, 10.164], [3.5, 5.842, 11.149], [2.557, 8.308, 12.693], [4.95, 5.563, 11.801], [3.01, 3.944, 6.786], [10.464, 6.344, 6.935], [6.355, 4.455, 5.572], [4.367, 0.51, 7.35], [7.919, 3.017, 17.004], [0.531, 1.435, 10.586], [6.325, 6.325, 9.404], [2.219, 2.569, 7.098], [7.271, 3.165, 5.986], [0.347, 2.521, 9.39], [5.436, 7.697, 9.487], [9.401, 7.14, 5.929], [5.075, 1.674, 8.252], [8.79, 6.91, 18.861], [8.68, 9.572, 24.133], [1.688, 9.157, 19.89], [3.386, 8.839, 17.296], [5.18, 8.108, 22.739], [8.727, 5.556, 20.398], [1.68, 0.331, 22.553], [1.681, 2.857, 22.741], [6.931, 0.366, 24.508], [7.747, 4.358, 15.544], [1.677, 3.768, 14.954], [6.481, 5.468, 16.682], [6.929, 6.99, 23.029], [3.428, 5.616, 24.5], [4.733, 6.577, 18.374], [3.242, 2.636, 18.566], [1.68, 9.574, 24.134], [3.431, 8.424, 24.56], [8.678, 0.326, 22.55], [5.213, 0.578, 20.191], [6.88, 1.468, 20.989], [0.076, 9.528, 14.998], [2.741, -0.102, 15.443], [6.947, 6.904, 20.807], [7.144, 1.264, 17.474], [3.43, 0.366, 24.504], [1.68, 8.107, 22.742], [0.111, 6.876, 13.82], [5.181, 5.583, 22.548], [1.666, 5.463, 20.368], [3.43, 1.741, 23.034], [8.68, 2.852, 22.744], [5.18, 4.325, 24.13], [6.927, 3.176, 24.559], [3.429, 6.992, 23.031], [2.271, 1.839, 14.87], [6.929, 8.424, 24.556], [-0.012, 8.046, 19.147], [3.454, 1.503, 20.908], [-0.069, 3.173, 24.559], [-0.084, 4.466, 19.906], [5.181, 9.575, 24.133], [8.682, 8.103, 22.741], [-0.073, 5.614, 24.509], [8.58, 0.558, 20.409], [3.359, 6.766, 20.85], [8.684, 5.576, 22.548], [1.718, 0.564, 20.397], [1.674, 5.58, 22.55], [3.431, 3.175, 24.559], [1.438, 1.922, 18.998], [7.128, 8.292, 19.286], [-0.07, 6.986, 23.034], [1.877, 6.384, 15.994], [3.39, 8.02, 19.203], [8.016, 6.203, 14.398], [-0.069, 8.423, 24.561], [6.93, 5.617, 24.5], [5.314, 2.161, 18.798], [1.68, 4.324, 24.132], [6.929, 1.739, 23.034], [0.017, 6.866, 20.94], [3.208, 4.2, 19.927], [-0.07, 1.738, 23.033], [5.18, 2.858, 22.739], [8.921, 9.138, 20.06], [5.374, 0.219, 16.639], [-0.098, 1.28, 20.944], [5.183, 0.332, 22.552], [8.68, 4.323, 24.133], [-0.072, 0.364, 24.505], [1.898, 4.081, 17.601], [10.04, -0.113, 16.259], [9.15, 6.715, 13.213], [0.414, 1.402, 16.249], [3.74, 0.035, 16.93], [5.317, 5.118, 20.247], [7.353, 4.316, 19.983], [10.042, 4.82, 16.499], [1.241, 4.868, 16.199], [6.648, 8.002, 17.415], [3.968, 2.183, 13.97], [1.623, 6.789, 18.844], [2.643, 8.148, 14.88], [5.019, 9.005, 19.957], [8.274, 0.178, 16.201], [4.842, 4.217, 12.658], [6.237, 8.213, 14.026], [6.198, 1.945, 12.483], [8.845, 1.366, 18.643], [3.24, 1.942, 16.669], [-0.07, 9.366, 17.651], [9.17, 3.477, 14.352], [6.896, -0.14, 19.068], [3.474, 0.412, 18.725], [-0.343, 3.053, 18.039]]}, "notes_on_the_results": {"known_limit": "Where our DFT code holds a lanthanide's 4f shell in the core, it uses pslibrary's PAW files with an added f projector. That projector was set by agreement with VASP, so a repeat in VASP isn't wholly independent. "}, "run_times": ["melt and quench of 2 cells with the learned potential PET-MAD, 64 runs (168 atoms): 2,203 to 5,305 s each on 4 vCPUs (AMD EPYC, Intel Xeon).", "r²SCAN relaxation in our DFT code, 128 runs (168 atoms): 153 to 782 s each on 16 vCPUs (AMD EPYC, Intel Xeon).", "HSE06 single point in our DFT code, 4 runs (168 atoms): 536 to 917 s each on 16 vCPUs (AMD EPYC)."]}